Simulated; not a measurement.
{"formula": "MnPt4Zn3", "space_group": "I4/mmm", "property": "altermagnetism and spin splitting", "method": {"name": "r²SCAN", "program": "dft", "known_error": "Its classing of a given order agreed with a second analysis for all 137 antiferromagnets in our tests, so it is as sure as the calculated order and structure."}, "notes": ["The values leave out spin–orbit coupling.", "The remaining notes are on the crystal's structure and ground state.", "r²SCAN can give a metal moments that are too large, or that the real one lacks, and can choose the wrong order."], "structure": {"cell": {"a": 4.045, "c": 14.011}, "sites": [["Mn", "2a", 0, 0, 0], ["Pt", "8g", 0, 0.5, 0.1268], ["Zn", "2b", 0, 0, 0.5], ["Zn", "4e", 0, 0, 0.2507]], "relaxed_in": "r²SCAN", "starting_structure": "a calculated one from the Alexandria database"}, "values": {"is_altermagnet": false, "largest_spin_moment_within_a_sphere_μB": 4.03}, "ground_state": {"method": "r²SCAN", "program": "dft", "energy_above_hull_meV_per_atom": 3, "magnetic_order": "antiferromagnetic"}, "notes_on_the_results": {"notes": ["In the calculated order, spins are parallel out to 5.72 Å, and opposed in all of the Mn–Mn pairs at 7.57 Å and in none at 8.09 Å. The real crystal's pattern can be another.", "It isn't an altermagnet, since a translation takes one spin's atoms to the other's, which makes the two spins' bands the same at every k-point. None of the orders that were searched is one."]}}